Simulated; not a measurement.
{"formula": "Hf3C2N", "space_group": "P-3m1", "property": "plasma frequency and Fermi velocity", "method": {"name": "r²SCAN", "program": "The DFT code and BoltzTraP2 26.3.1", "known_error": "In our tests on 28 metals, its plasma frequencies missed the measured ones by 13% in the median and were mostly too high, most of all in the magnets Fe and FeSn, at 1.7 and 2.6 times the measured."}, "notes": ["BoltzTraP2 interpolated the bands from 303 irreducible k-points. The sums over the Fermi surface are at 300 K, without spin–orbit coupling. The plasma frequency is Drude's, unscreened. All electrons are taken to have one mean free path λ, which isn't calculated. Correlations that make electrons heavier are left out."], "caution": "The crystal's structure or ground state is in some doubt; see the notes after the results.", "structure": {"cell": {"a": 3.258, "c": 7.98}, "sites": [["Hf", "1a", 0, 0, 0], ["Hf", "2d", "1/3", "2/3", 0.3286], ["C", "2d", "1/3", "2/3", 0.8281], ["N", "1b", 0, 0, 0.5]], "relaxed_in": "r²SCAN", "starting_structure": "a calculated one, made by putting other elements into a structure from the Materials Project or the Crystallography Open Database and relaxing it with the learned potential PET-OMat"}, "values": {"plasma_frequency_eV": 5.49, "rms_fermi_velocity_1e5_m_per_s": 9.86, "resistivity_times_mean_free_path_1e-16_ohm_m2": 16.2, "lowest_plasma_frequency_eV": 4.27, "highest_plasma_frequency_eV": 6.0, "resistivity_times_mean_free_path_along_best_axis_1e-16_ohm_m2": 13.5, "resistivity_times_mean_free_path_along_worst_axis_1e-16_ohm_m2": 26.8}, "ground_state": {"method": "r²SCAN", "program": "dft", "energy_above_hull_meV_per_atom": 7, "magnetic_order": "none"}, "notes_on_the_results": {"notes": ["The plasma frequency is 6.00 eV in the ab plane and 4.27 along c, with a root mean square of 5.49.", "The resistivity times λ is 13.5 × 10⁻¹⁶ Ω m² in the ab plane and 26.8 along c, with a harmonic mean of 16.2.", "The remaining notes are on the crystal's structure and ground state.", "The crystal lies 7 meV per atom above another structure of this formula, one from Alexandria in space group Immm."]}, "run_times": {"this_property": ["r²SCAN single point with band energies, 3 runs (6 atoms, 576 k-points): from 11 s (bands at 119 k-points) to 17 s (bands at 320 k-points) on 4 vCPUs (AMD EPYC), summing to 42 s.", "BoltzTraP2, band interpolation and Boltzmann transport, 2 runs (6 atoms, 2 bands): 5 s (119 irreducible k-points) and 6 s (303 irreducible k-points) on 4 vCPUs (AMD EPYC).", "Together these used 3.5 vCPU-minutes."]}}